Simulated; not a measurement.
{"material": "amorphous LaAlO₃", "defect": "Al vacancy", "method": "These results are calculated by density functional theory, in the hybrid HSE06 unless a key names another functional. The film is modelled by 6 periodic cells, with no surface, which were chosen from 8 for a low energy and a wide gap. First the learned potential PET-MAD-S 1.6 quenched them from the melt at about 60 K/ps, with springs to keep hot anions from pairing. r²SCAN then aged each by keeping whichever of over 100 local disturbances lowered it, and r²SCAN+rVV10 relaxed it to zero stress. Plain r²SCAN then relaxed its atoms once more. Each site is a random Al atom of a cell. The film only relaxes about the defect, and isn't melted or annealed with it. The search can move the defect by a bond or more, and to another place at each charge. Our plane-wave PAW DFT code relaxed each charge at fixed volume and spin, first in r²SCAN (500 eV) from distorted starts and from the neighbouring charges' structures, and then in HSE06 (450 eV) from the best of those, at the k-point (¼, ¼, ¼), with Γ too for the band edges. Spin–orbit coupling and zero-point motion are left out. Charged cells have Kumagai and Oba's correction, and vertical levels that of Gake et al., both in our own code, with the film's dielectric constants from perturbation theory in r²SCAN, at Γ in one to three of its cells.", "known_error": "In our tests, mostly on vacancies, H and main-group guests in oxides and nitrides, a site's thermodynamic level in HSE06 moved by 0.05 eV in VASP at the same structures (root mean square), by 0.2 in a cell four times as large, and by 0.2 with 60% more starts, which moved a mean of six sites by 0.1. Most hardly moved, and a few by 1 eV or more. Those starts moved HSE06's vertical levels by 0.4 eV, and formation energies in both HSE06 and r²SCAN by 0.2, apart from two sites in Si₃N₄. Where we compared them, HSE06's gaps of such cells lay from about 1.5 eV under measured ones (SiO₂ and AlN) to about 1 over (Nb₂O₅), so whether a level near an edge is in a real film's gap isn't settled.", "check_against_measurements": "In HSE06, eleven vertical levels in amorphous oxides were 0.9 eV from measured absorption, photoemission and detrapping energies (root mean square), which misses our bar of 0.6, though an absorption also has the attraction that these leave out. The error in a change was 1.2 eV, against 2.1 for predicting none. HSE06's thermodynamic levels in two silicate glasses failed against redox potentials in melts: under 80% of pairs were in order, and changes were worse than predicting none. A melt compensates each charge and these cells don't, and the errors follow the defect's charge, by about 1 eV for each unit.", "definitions": "A level is the Fermi level at which two relaxed charges are equal in energy, whatever barrier lies between them. A vertical level keeps the atoms of its first charge, and has no attraction between electron and hole. Each method's edges are its own highest filled and lowest empty levels of the same cell with nothing added. They can be tail states, and they and the film's own traps can lie on the miscoordinated atoms that a fast quench leaves. U is the level at which a charge gains an electron less that at which it loses one. It is given only at sites where every carrier is on or beside the defect, so its mean needn't be the difference of the mean levels. A carrier counts as spread if under about half of it lies in a sphere of 15 atoms' volume. So small a cell can't hold a shallow, hydrogen-like state. A state with no unpaired electron is spin-restricted. Each method has its own state of each charge, which is the lowest that it found, except that one with a spread carrier has to be 0.7 eV lower to count, and one with a carrier trapped elsewhere 0.5 eV. Charges that weren't tried can be lower, as the film itself can trap further carriers. A bond is any contact within 0.45 Å of the covalent radii's sum that no third atom bridges at over 80°. Formation energies have the Fermi level at the method's own valence edge, and exchange atoms with fcc Al. They leave out what the glass itself gained, where undoing the defect shows a gain. An atom's spin or share is that in its Voronoi cell.", "charges_tried": ["−1", "−2", "−3"], "site": "2 of 6", "place_angstrom": [9.8, 1.09, 1.59], "bonds_of_the_Al_that_was_there_in_r2scan": "O at 1.75, O at 1.76, O at 1.77, O at 1.84 Å", "the_host_cells_atoms_by_number_of_bonds_in_r2scan": {"Al": {"4": 21}, "La": {"6": 4, "7": 9, "8": 5, "9": 3}, "O": {"3": 17, "4": 43, "5": 3}}, "structure_before_relaxing_made_from_the_r2scan_host": {"lattice_angstrom": [[11.411, -0.065, 0.473], [-0.072, 11.292, -0.058], [0.481, -0.054, 11.593]], "positions_angstrom": {"Al1": [11.92, 5.52, 1.99], "Al2": [7.65, 8.76, 8.84], "Al3": [3.62, 9.73, 10.02], "Al4": [2.26, 4.85, 5.57], "Al5": [4.79, 3.87, 7.69], "Al6": [2.15, 7.43, 3.64], "Al7": [1.24, 0.4, 2.74], "Al8": [10.94, 6.61, 10.83], "Al9": [7.54, 11.59, 9.66], "Al10": [1.24, 2.41, 1.08], "Al11": [5.51, 10.56, 7.52], "Al12": [8.91, 5.59, 6.35], "Al13": [5.72, 2.47, 2.83], "Al14": [5.04, 7.95, 3.65], "Al15": [11.21, 4.38, 7.81], "Al16": [11.03, 9.11, 3.89], "Al17": [5.98, 10.92, 4.45], "Al18": [9.51, 6.64, 3.52], "Al19": [9.07, 0.08, 4.43], "Al20": [2.03, 7.95, 8.75], "La21": [8.03, 2.12, 7.08], "La22": [11.22, 7.58, 7.05], "La23": [10.89, 3.4, 4.6], "La24": [10.33, 2.48, 10.2], "La25": [11.61, 0.79, 6.89], "La26": [2.59, 9.81, 5.88], "La27": [4.68, 11.22, 0.88], "La28": [6.4, 4.93, 4.74], "La29": [2.49, 4.85, 9.91], "La30": [4.94, 7.1, 7.62], "La31": [2.52, 1.21, 9.29], "La32": [8.25, 9.52, 1.08], "La33": [7.91, 5.55, 9.33], "La34": [8.18, 4.66, 1.39], "La35": [7.71, 8.44, 5.52], "La36": [4.89, 7.22, 0.02], "La37": [5.85, 3.12, 10.69], "La38": [0.9, 8.65, 0.45], "La39": [3.65, 1.87, 5.25], "La40": [10.57, 10.08, 9.61], "La41": [3.56, 4.71, 2.23], "O42": [9.11, 0.75, 8.87], "O43": [8.82, 0.12, 2.7], "O44": [9.65, 6.81, 5.29], "O45": [10.56, 2.89, 7.22], "O46": [4.68, 3.48, 3.88], "O47": [9.83, 9.89, 4.88], "O48": [9.22, 5.48, -0.69], "O49": [0.68, 5.33, 6.11], "O50": [7.92, 3.22, 9.22], "O51": [4.08, 0.08, 10.56], "O52": [10.43, 5.29, 2.9], "O53": [11.34, 1.49, 2.53], "O54": [7.36, 6.26, 6.75], "O55": [5.52, 7.23, 5.2], "O56": [8.68, 4.12, 5.49], "O57": [3.75, 9.01, 11.64], "O58": [9.81, 11.26, 0.18], "O59": [1.78, 3.25, 4.93], "O60": [10.53, 8.25, 11.41], "O61": [6.6, 7.56, 9.55], "O62": [9.93, 1.41, 5.13], "O63": [9.84, 5.5, 7.81], "O64": [6.07, 9.25, 0.84], "O65": [1.69, 0.32, 4.42], "O66": [11.75, 6.11, 0.35], "O67": [5.41, 0.83, 3.42], "O68": [0.8, 8.3, 4.4], "O69": [10.1, 8.11, 2.78], "O70": [1.58, 6.9, 2.04], "O71": [3.97, 3.02, 9.0], "O72": [4.21, 9.69, 8.34], "O73": [3.37, 7.13, 9.54], "O74": [4.88, 10.88, 5.86], "O75": [2.4, 1.2, 1.7], "O76": [0.5, 7.11, 8.93], "O77": [2.4, 7.83, 7.04], "O78": [4.92, 2.62, 1.3], "O79": [9.18, 8.35, 8.1], "O80": [8.06, 9.93, 10.06], "O81": [2.54, 0.83, 6.97], "O82": [7.84, 6.34, 3.25], "O83": [6.92, 0.94, 11.19], "O84": [3.41, 8.65, 3.8], "O85": [6.45, 0.52, 8.38], "O86": [5.79, 3.03, 6.52], "O87": [11.96, 4.01, 9.31], "O88": [1.6, 2.62, 10.98], "O89": [6.64, 9.19, 7.42], "O90": [9.86, 2.6, 12.53], "O91": [7.56, -0.02, 5.32], "O92": [5.54, 5.1, 8.67], "O93": [6.94, 5.09, 11.51], "O94": [2.67, 5.9, 4.26], "O95": [6.22, 9.33, 3.75], "O96": [4.9, 6.7, 2.41], "O97": [0.39, 9.89, 7.0], "O98": [1.85, 9.47, 9.71], "O99": [3.58, 5.05, -0.03], "O100": [11.72, 0.84, 9.28], "O101": [1.25, 4.02, 1.84], "O102": [11.96, 10.05, 2.72], "O103": [3.56, 4.73, 6.75], "O104": [7.18, 3.36, 3.02]}}, "gap_in_hse06_ev": 5.29, "gap_in_r2scan_ev": 4.23, "levels": [{"charges": "−1/−2", "above_valence_edge_in_hse06_ev": 2.4, "below_conduction_edge_in_hse06_ev": 2.89, "above_valence_edge_in_r2scan_ev": 1.45}, {"charges": "−2/−3", "above_valence_edge_in_hse06_ev": 1.59, "below_conduction_edge_in_hse06_ev": 3.7, "above_valence_edge_in_r2scan_ev": 0.84}, {"charges": "−1/−3", "above_valence_edge_in_hse06_ev": 1.99, "below_conduction_edge_in_hse06_ev": 3.3, "above_valence_edge_in_r2scan_ev": 1.15}], "vertical_levels": [{"from_charge": "−2", "to_charge": "−3", "above_valence_edge_in_hse06_ev": 3.19, "below_conduction_edge_in_hse06_ev": 2.11}], "u_by_charge_in_hse06_ev": {"−2": -0.81}, "states_in_hse06": [{"charge": "−1", "unpaired_electrons": 0, "carriers": "on or beside the defect", "lowest_of_the_charges_tried_at_fermi_levels": "below 1.99 eV", "formation_energy_in_r2scan_ev": 9.53, "correction_included_in_hse06_ev": 0.2, "new_bonds_between_anions": ["O58–O60 at 1.46 Å"], "other_minima": [{"uncorrected_energy_over_this_in_hse06_ev": 0.15, "unpaired_electrons": 0}, {"uncorrected_energy_over_this_in_hse06_ev": 1.02, "unpaired_electrons": 2, "carriers": "some trapped elsewhere in the film"}], "unpaired_electrons_tried_in_either_method": [0, 2], "starts": {"HSE06": 3, "r²SCAN": 27}, "largest_force_ev_per_angstrom": 0.024, "relaxed_positions_of_atoms_that_moved_over_0.15_angstrom": {"Al1": [11.9, 5.92, 1.83], "Al3": [3.88, 9.75, 9.86], "Al8": [11.09, 6.31, 10.52], "Al10": [0.36, 2.92, 0.74], "Al11": [5.63, 10.63, 7.33], "Al14": [4.99, 7.88, 3.78], "Al15": [11.2, 4.54, 8.06], "Al16": [10.85, 9.19, 3.95], "Al17": [6.27, 10.99, 4.32], "Al19": [8.99, 0.03, 4.74], "La23": [10.9, 3.29, 4.34], "La24": [10.4, 2.3, 10.2], "La25": [11.78, 0.95, 6.9], "La29": [2.62, 4.82, 10.18], "La32": [8.31, 9.75, 1.44], "La34": [8.31, 4.74, 1.34], "La36": [5.19, 7.24, 0.17], "La38": [1.27, 9.22, 0.57], "La40": [10.48, 10.03, 9.4], "O43": [8.03, -0.16, 3.28], "O45": [10.74, 2.9, 7.81], "O47": [9.7, 9.81, 5.11], "O48": [8.98, 6.25, -0.56], "O49": [0.85, 5.43, 6.52], "O51": [4.33, 0.08, 10.45], "O52": [10.55, 5.45, 2.86], "O53": [12.03, 1.9, 2.68], "O55": [5.46, 7.04, 5.25], "O56": [8.8, 4.0, 5.5], "O57": [4.11, 8.9, 11.38], "O58": [9.8, 11.06, 0.09], "O59": [1.55, 3.23, 4.99], "O60": [10.88, 9.67, 11.73], "O64": [6.2, 9.21, 1.02], "O65": [1.94, 0.4, 4.36], "O66": [11.72, 6.59, 0.25], "O69": [9.83, 8.21, 2.89], "O70": [1.61, 7.19, 1.98], "O72": [4.29, 9.73, 8.15], "O73": [3.16, 6.92, 9.33], "O74": [4.92, 11.0, 5.73], "O75": [2.49, -0.24, 1.51], "O76": [0.23, 7.66, 8.94], "O77": [2.3, 7.96, 7.03], "O78": [4.69, 2.53, 1.25], "O79": [9.1, 8.37, 7.97], "O82": [7.86, 6.18, 3.28], "O83": [7.07, 0.98, 11.24], "O84": [3.37, 8.54, 3.95], "O87": [11.59, 4.75, 9.76], "O88": [1.48, 2.55, 10.75], "O90": [10.54, 3.13, 12.53], "O91": [7.52, 0.07, 5.73], "O93": [7.04, 4.94, 11.49], "O94": [2.34, 5.81, 4.19], "O95": [6.15, 9.24, 3.94], "O97": [0.38, 10.02, 6.86], "O98": [2.1, 9.56, 9.7], "O99": [3.79, 5.21, 0.02], "O101": [1.26, 4.42, 1.17], "O102": [11.5, 10.35, 2.88], "O103": [3.61, 4.55, 6.57], "O104": [7.11, 3.39, 2.79]}}, {"charge": "−2", "unpaired_electrons": 1, "carriers": "on or beside the defect", "formation_energy_in_r2scan_ev": 10.98, "correction_included_in_hse06_ev": 0.59, "atoms_with_most_spin": [{"atom": "O58", "spin": 0.92, "from_where_the_vacancy_was_made_angstrom": 1.9, "bonds": "La at 2.49, La at 2.58, La at 2.59 Å"}], "other_minima": [{"uncorrected_energy_over_this_in_hse06_ev": -0.21, "unpaired_electrons": 1, "carriers": "some trapped elsewhere in the film"}], "unpaired_electrons_tried_in_either_method": [1], "starts": {"HSE06": 4, "r²SCAN": 16}, "largest_force_ev_per_angstrom": 0.021, "relaxed_positions_of_atoms_that_moved_over_0.15_angstrom": {"Al1": [11.89, 5.9, 1.92], "Al3": [3.86, 9.76, 9.83], "Al8": [10.92, 7.2, 11.0], "Al10": [0.33, 2.91, 0.87], "Al11": [5.65, 10.61, 7.31], "Al13": [5.65, 2.47, 2.69], "Al14": [4.97, 7.87, 3.76], "Al16": [10.84, 9.18, 3.98], "Al17": [6.27, 10.96, 4.26], "Al19": [8.97, 0.02, 4.66], "La29": [2.37, 4.82, 10.22], "La32": [8.35, 9.71, 1.31], "La34": [8.32, 4.75, 1.4], "La36": [5.14, 7.22, 0.14], "La38": [1.28, 9.2, 0.57], "O43": [8.03, -0.26, 3.22], "O47": [9.72, 9.83, 5.14], "O48": [8.96, 6.4, -0.41], "O49": [0.81, 5.38, 6.34], "O50": [8.11, 3.28, 9.28], "O51": [4.28, 0.09, 10.41], "O52": [10.55, 5.43, 2.96], "O53": [11.99, 1.9, 2.82], "O55": [5.46, 7.05, 5.24], "O57": [4.11, 8.93, 11.36], "O58": [9.32, 11.55, -0.06], "O60": [10.85, 8.87, 11.61], "O64": [6.21, 9.21, 0.97], "O65": [1.87, 0.32, 4.39], "O66": [11.72, 6.49, 0.3], "O69": [9.78, 8.2, 2.96], "O70": [1.58, 7.22, 2.0], "O72": [4.33, 9.67, 8.13], "O73": [3.2, 6.89, 9.37], "O74": [4.93, 10.94, 5.71], "O75": [2.47, -0.23, 1.53], "O76": [0.29, 7.54, 8.96], "O78": [4.69, 2.55, 1.24], "O82": [7.85, 6.18, 3.34], "O84": [3.37, 8.56, 3.95], "O87": [11.8, 4.1, 9.48], "O88": [1.53, 2.44, 10.95], "O90": [10.56, 3.2, 12.55], "O91": [7.51, 0.1, 5.66], "O92": [5.69, 4.99, 8.65], "O93": [7.06, 4.97, 11.51], "O94": [2.42, 5.84, 4.16], "O95": [6.13, 9.21, 3.91], "O98": [2.09, 9.53, 9.68], "O99": [3.76, 5.15, -0.01], "O101": [1.25, 4.42, 1.25], "O102": [11.45, 10.32, 2.84], "O103": [3.71, 4.81, 6.64], "O104": [7.09, 3.39, 2.8]}}, {"charge": "−3", "unpaired_electrons": 0, "lowest_of_the_charges_tried_at_fermi_levels": "above 1.99 eV", "formation_energy_in_r2scan_ev": 11.82, "correction_included_in_hse06_ev": 1.19, "unpaired_electrons_tried_in_either_method": [0], "starts": {"HSE06": 2, "r²SCAN": 12}, "largest_force_ev_per_angstrom": 0.015, "relaxed_positions_of_atoms_that_moved_over_0.15_angstrom": {"Al1": [11.89, 5.88, 1.92], "Al3": [3.83, 9.75, 9.82], "Al8": [10.93, 7.13, 10.98], "Al10": [0.35, 2.89, 0.9], "Al11": [5.65, 10.6, 7.3], "Al13": [5.64, 2.47, 2.68], "Al14": [4.97, 7.88, 3.76], "Al16": [10.82, 9.17, 3.97], "Al17": [6.27, 10.97, 4.25], "Al19": [8.96, 0.02, 4.65], "La24": [10.32, 2.21, 10.37], "La29": [2.36, 4.81, 10.21], "La32": [8.43, 9.99, 1.12], "La34": [8.33, 4.74, 1.4], "La36": [5.2, 7.27, 0.15], "La38": [1.24, 9.2, 0.55], "O43": [8.01, -0.22, 3.21], "O45": [10.7, 2.91, 7.09], "O47": [9.7, 9.84, 5.13], "O48": [9.0, 6.28, -0.45], "O49": [0.82, 5.37, 6.37], "O50": [8.05, 3.24, 9.29], "O51": [4.23, 0.08, 10.4], "O52": [10.56, 5.43, 2.96], "O53": [12.01, 1.89, 2.84], "O55": [5.46, 7.04, 5.23], "O57": [4.09, 8.92, 11.34], "O58": [9.47, 11.51, -0.22], "O60": [10.84, 8.78, 11.6], "O64": [6.22, 9.29, 0.92], "O65": [1.87, 0.31, 4.38], "O66": [11.74, 6.44, 0.3], "O69": [9.79, 8.19, 2.96], "O70": [1.57, 7.23, 1.99], "O72": [4.33, 9.66, 8.13], "O73": [3.21, 6.86, 9.34], "O74": [4.92, 10.94, 5.71], "O75": [2.46, -0.26, 1.53], "O76": [0.31, 7.47, 8.94], "O78": [4.68, 2.55, 1.23], "O82": [7.85, 6.16, 3.35], "O84": [3.36, 8.56, 3.94], "O87": [11.82, 4.03, 9.48], "O88": [1.56, 2.43, 10.98], "O90": [10.57, 3.18, 12.62], "O91": [7.5, 0.1, 5.65], "O92": [5.7, 4.98, 8.63], "O93": [7.07, 4.96, 11.52], "O94": [2.41, 5.85, 4.16], "O95": [6.12, 9.22, 3.92], "O98": [2.07, 9.5, 9.66], "O99": [3.76, 5.16, -0.02], "O101": [1.27, 4.41, 1.28], "O102": [11.44, 10.32, 2.84], "O103": [3.72, 4.81, 6.62], "O104": [7.09, 3.38, 2.79]}}]}